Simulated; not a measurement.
{"formula": "CoMn5Se12", "space_group": "C2/m", "property": "electric field gradients and quadrupole couplings", "method": {"name": "r²SCAN+rVV10", "program": "dft", "known_error": "In our tests on 74 crystals, none a known magnet or with a U, 83 quadrupole couplings lay typically 10% from the measured ones, but small ones can be far off, and in four salts with nearly degenerate d orbitals Fe's Mössbauer splittings were mostly 1.6 to 3 times too large."}, "notes": ["The gradients are for atoms at rest. Vzz is the tensor's principal value of largest size. A coupling is the size of eQVzz/h, for the isotope's tabulated quadrupole moment Q (Stone, IAEA, INDC(NDS)-0833, 2021). A site's number counts its element's sites in the structure's order.", "The gradients are those of the magnetic state, whose order, uneven filling of the orbitals or slight distortion can give a site a gradient or an asymmetry that the structure's symmetry forbids. Where it makes a site's atoms differ, the largest is given. An NQR line leaves out the hyperfine field of that order, which would split it.", "The remaining notes are on the crystal's structure and ground state.", "Without a U, r²SCAN+rVV10 can turn an insulating sulfide or selenide with moments into a metal, as r²SCAN did GaV₄S₈ in our tests, though most such metals had no gap in HSE06 either.", "r²SCAN+rVV10 can give a metal moments that are too large, or that the real one lacks, and can choose the wrong order."], "caution": "Some of these results are doubtful; see the notes after them.", "values": {"sites": {"Co": {"Vzz_1e21_V_per_m2": 0.35, "asymmetry": 0.0, "Vzz_axis": "at 55° to its shortest bond (to Se)", "isotope": "59Co", "quadrupole_coupling_size_MHz": 3.59, "highest_NQR_line_MHz": 0.77}, "Mn1": {"Vzz_1e21_V_per_m2": 0.4, "asymmetry": 0.07, "isotope": "55Mn", "quadrupole_coupling_size_MHz": 3.17, "highest_NQR_line_MHz": 0.949}, "Mn2": {"Vzz_1e21_V_per_m2": 0.54, "asymmetry": 0.02, "isotope": "55Mn", "quadrupole_coupling_size_MHz": 4.34, "highest_NQR_line_MHz": 1.3}, "Mn3": {"Vzz_1e21_V_per_m2": 0.4, "asymmetry": 0.0, "isotope": "55Mn", "quadrupole_coupling_size_MHz": 3.16, "highest_NQR_line_MHz": 0.948}, "Se1": {"Vzz_1e21_V_per_m2": 0.42, "asymmetry": 0.03}, "Se2": {"Vzz_1e21_V_per_m2": -3.27, "asymmetry": 0.51}, "Se3": {"Vzz_1e21_V_per_m2": -3.25, "asymmetry": 0.51}, "Se4": {"Vzz_1e21_V_per_m2": 0.39, "asymmetry": 0.02}}}, "structure": {"cell": {"a": 6.115, "b": 10.595, "c": 11.629, "beta": 100}, "sites": [["Co", "2a", 0, 0, 0], ["Mn", "2d", 0, 0.5, 0.5], ["Mn", "4g", 0, 0.3333, 0], ["Mn", "4h", 0, 0.1666, 0.5], ["Se", "4i", 0.2071, 0, 0.6224], ["Se", "4i", 0.3624, 0, 0.1176], ["Se", "8j", 0.1229, 0.1617, 0.8824], ["Se", "8j", 0.207, 0.3333, 0.6224]], "relaxed_in": "r²SCAN+rVV10", "starting_structure": "a guess, made by putting other elements into another crystal's structure, and relaxing or resizing it with learned potentials"}, "ground_state": {"method": "r²SCAN+rVV10", "program": "dft", "energy_above_hull_meV_per_atom": 19, "magnetic_order": "ferromagnetic"}, "notes_on_the_results": {"notes": ["At Co, a coarser mesh of k-points changes the gradient by 6%.", "By Löwdin's projections, Co's d orbitals hold 7.80 electrons, and dxy + dx²−y² − (dxz + dyz)/2 − dz² is +0.02, with z along the axis of Vzz. These counts move charge from anions to cations, so they compare only between sites with like neighbours, and to about 0.03 electron. A positive imbalance makes Vzz more positive, but uneven p orbitals, which aren't counted, often outweigh it.", "At Mn1, Mn2, Mn3, Se1, Se2, Se3 and Se4, a coarser mesh of k-points may change the gradient by up to a quarter, or by 0.04 × 10²¹ V/m² where it is small."]}, "run_times": {"this_property": ["r²SCAN+rVV10 single point with electric field gradients, 2 runs (18 atoms, spin-polarised): 3.0 min (256 k-points) and 4.5 min (540 k-points) on 16 vCPUs (Intel Xeon).", "r²SCAN+rVV10 single point (18 atoms, 256 k-points, spin-polarised): 89 s on 16 vCPUs (AMD EPYC).", "Together these used 2.4 vCPU-hours."]}}